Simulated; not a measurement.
{"formula": "Cd3Zn3(BO3)4", "space_group": "R3", "property": "Bader charges", "method": {"name": "r²SCAN, with Bader's analysis of the density", "program": "our DFT code", "known_error": "In our tests on over 100 crystals, our DFT code's and VASP's mean charges of an element differed by 0.01 e in the median, and by about 0.3 e at most, in perchlorates, where our DFT code's match a calculation with all the electrons."}, "notes": ["A Bader charge is not an oxidation state: in a salt it's usually smaller, and in an alloy it also counts how the atoms share the space.", "Our own script averages the atoms' charges, and gives any maximum of the density on a bond between two like atoms of a non-metal or metalloid to those atoms.", "The remaining notes are on the crystal's structure and ground state.", "The gap in r²SCAN is typically 20 to 30% too narrow, by our tests."], "values": {"mean_charges_e": {"Cd": 1.36, "Zn": 1.37, "B": 2.41, "O": -1.48}, "mean_basin_volumes_Å3": {"Cd": 15.5, "Zn": 10.4, "B": 1.6, "O": 14.0}}, "structure": {"cell": {"a": 8.395, "c": 12.391}, "sites": [["Cd", "9b", 0.014, 0.3237, 0], ["Zn", "9b", 0.0019, 0.6917, 0.5051], ["B", "3a", 0, 0, 0.1388], ["B", "3a", 0, 0, 0.3877], ["B", "3a", 0, 0, 0.6214], ["B", "3a", 0, 0, 0.873], ["O", "9b", 0.0603, 0.8748, 0.6215], ["O", "9b", 0.0558, 0.8713, 0.3853], ["O", "9b", 0.0781, 0.1889, 0.1385], ["O", "9b", 0.0911, 0.9018, 0.8737]], "relaxed_in": "r²SCAN", "starting_structure": "a calculated one from the Materials Project"}, "ground_state": {"method": "r²SCAN", "program": "our DFT code", "energy_above_hull_meV_per_atom": 28, "magnetic_order": "none"}, "run_times": {"this_property": ["Our DFT code, r²SCAN single point with Bader charges (22 atoms, 175 k-points): 27 s on 16 vCPUs (Intel Xeon)."]}}